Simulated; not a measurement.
{"material": "amorphous SiO₂/largely crystalline HfO₂ with an oxide layer of 75% V and 25% Y", "family": "dipole layers between amorphous silica and largely crystalline hafnia", "design": {"dopant": "V", "codopant": "Y", "share": 25}, "added_cations_1e14_per_cm2": {"V": 5.44, "Y": 1.81}, "method": "Learned potentials made this structure. NEP89 quenched the two films, and PET-MAD relaxed them, and then, with every mass set to 25 u, melted the middle of the stack at 5000 K, held it at 3200 K for 4.5 ps, cooled it to 1400 K in 9 ps and then to 100 K, and relaxed it. r²SCAN at 500 eV (PAW, Γ point, dipole correction) then relaxed it for up to 12 steps, towards 0.12 eV/Å. Atoms tagged 0 stayed where the potentials put them, and those tagged 2 moved as one body. The undoped stacks' and crystalline oxides' values were calculated beforehand in the DFT code, with the same PAW files. A threshold shift is the vacuum step of a blank, which is the same stack with a layer of HfO₂, less this stack's.", "check_against_measurements": "This method missed its check: for six elements, differences between mean shifts were 0.32 V off, where 0.25 was allowed and predicting no change gives 0.44. That supports a large change's direction, and not its size. The other quantities are unchecked. No measured shift was compared for V. Measured with Y alone, in other stacks: −0.14 V for 0.1 nm of its oxide, and −0.22 V for 0.7 nm (Zheng et al., IEEE Transactions on Electron Devices, 2022).", "limits": "There is no silicon channel, gate metal or fixed charge, and the layer was put at the interface by hand. The potentials have no explicit long-range electrostatics. PET-MAD's energies favour large dipoles more than r²SCAN's do, so it probably exaggerates differences between layers. The slab's free faces can set its gap. The melt's height is fixed by an assumed volume for each oxide, which the added thickness mostly repeats.", "note": "This is one small glass. Its step scatters from glass to glass by 0.6 to 1.2 V, depending on the layer, so only the mean of many is a prediction. A state's shares are as the DFT code divides it among the atoms, and another division would give other shares.", "zero_of_the_shifts": "The blank only adds HfO₂ to HfO₂, which should shift nothing, yet its vacuum step lies 0.26 ± 0.05 V from that of the stack with no layer, for an unknown cause. So the zero of these shifts is unsure by about that much, and those from the blank were mostly more negative than the measured ones.", "threshold_shift_of_all_cells_V": {"mean": -0.318, "standard_error": 0.074, "cells": 126, "mean_from_the_stack_with_no_layer": -0.05}, "r2SCAN": {"vacuum_step_hafnia_less_silica_eV": -1.294, "slab_gap_eV": 2.391, "highest_filled_state_shares": {"O": 0.94, "Si": 0.0, "Hf": 0.05, "V": 0.0, "Y": 0.0}, "lowest_empty_state_shares": {"O": 0.28, "Si": 0.01, "Hf": 0.0, "V": 0.71, "Y": 0.01}, "threshold_shift_V": -0.38, "largest_force_left_eV_per_angstrom": 0.066, "dopants": {"V": {"effective_coordination_number": 3.77, "oxygen_bond_angstrom": 1.704, "share_of_its_oxygens_on_Si": 0.19, "share_of_its_oxygens_on_Hf": 0.48}, "Y": {"effective_coordination_number": 4.93, "oxygen_bond_angstrom": 2.224, "share_of_its_oxygens_on_Si": 0.11, "share_of_its_oxygens_on_Hf": 0.44}}, "Si_O_Si_bridges": 43, "oxygens_on_one_Si": 10, "O_O_bonds": 0}, "structure_from_the_learned_potentials": {"cell_angstrom": [10.5, 10.5, 30.0], "elements": "O O O Si O O O Si Si Si O O O O Si O O O O O O O O O O Si Si O O O Si Si O Si O O Si O O O Si Si Si O Si O O Si O O O O O O O O Si O Si O O Si Si O Si O Si Si O Si O O O Hf O O Hf O O Hf O O O Hf O O Hf Hf Hf O O Hf Hf O O O Hf Hf O O O O O O O Hf O Hf Hf Hf O O O O O O O Hf O O Hf O O Hf O Hf O O O Hf Hf O Hf O O O O O O O O Hf Hf O O O V O O O O O O O V O Y V O V O O O O O V Y O O V", "tags": "10011101101011011000001010011010111000100000101001110010001011000011011122122111111212222111221121222212211112121222111122112111111121211222212111111111111111111111111111", "positions_angstrom": [[6.866, 0.912, 15.434], [8.244, 7.063, 5.275], [1.873, 1.411, 7.095], [2.198, 4.523, 10.838], [7.37, 5.559, 15.034], [2.166, 6.042, 10.254], [1.326, 9.439, 7.364], [7.676, 6.249, 11.154], [10.26, 2.902, 9.69], [7.905, 9.722, 8.571], [8.887, 7.345, 11.135], [9.821, 8.393, 6.554], [8.796, 10.181, 11.781], [1.221, 3.478, 10.081], [4.308, 3.884, 6.484], [0.99, 0.281, 11.613], [4.518, 1.357, 12.093], [9.495, 9.501, 8.9], [7.973, 9.884, 5.36], [5.726, 4.216, 5.76], [7.394, 2.097, 5.628], [3.8, 10.243, 7.589], [1.967, 6.021, 14.618], [7.485, 3.846, 7.677], [7.453, 5.8, 9.599], [7.238, 3.66, 6.064], [0.405, 1.994, 6.844], [9.735, 2.005, 10.931], [5.825, 2.935, 10.185], [1.698, 5.361, 7.831], [4.535, 10.372, 12.825], [2.68, 9.256, 8.212], [3.686, 4.022, 10.584], [1.925, 9.496, 11.325], [5.65, 3.629, 12.788], [7.784, 0.582, 7.69], [1.443, 4.853, 6.3], [3.001, 4.612, 5.79], [10.416, 6.058, 12.83], [8.394, 4.509, 5.286], [8.338, 4.94, 8.535], [3.43, 1.327, 7.484], [1.965, 6.646, 8.77], [0.536, 7.417, 8.827], [7.2, 10.406, 11.475], [4.382, 4.26, 8.088], [9.335, 4.2, 9.554], [0.031, 8.687, 7.956], [7.431, 8.528, 7.532], [2.352, 9.558, 9.768], [3.279, 9.508, 12.188], [6.005, 9.725, 12.351], [0.649, 3.451, 6.207], [0.347, 5.81, 5.497], [7.081, 1.497, 11.786], [4.195, 2.248, 6.397], [9.213, 5.822, 5.812], [9.158, 5.789, 7.439], [5.732, 2.398, 11.744], [9.852, 1.128, 5.964], [10.282, 7.794, 18.848], [9.991, 0.768, 11.935], [8.248, 0.815, 6.136], [3.086, 7.684, 8.151], [8.273, 8.459, 6.117], [10.147, 2.132, 8.239], [10.113, 7.494, 12.203], [4.465, 3.298, 9.399], [3.798, 1.894, 8.956], [1.771, 4.493, 13.987], [0.94, 8.238, 11.671], [7.044, 9.888, 9.923], [9.228, 1.102, 22.449], [5.304, 9.938, 23.15], [3.674, 5.46, 16.85], [4.031, 2.796, 24.347], [5.504, 6.259, 22.837], [2.068, 10.038, 18.277], [10.188, 7.86, 21.411], [2.166, 4.306, 20.657], [3.366, 7.658, 19.144], [6.812, 3.361, 16.546], [9.801, 6.605, 15.489], [2.924, 7.821, 24.093], [9.326, 1.552, 16.236], [1.136, 4.472, 22.654], [5.398, 2.725, 22.807], [7.858, 1.059, 23.985], [0.466, 6.468, 22.637], [5.506, 9.78, 20.839], [3.608, 1.276, 19.593], [7.238, 0.167, 20.484], [2.684, 4.474, 23.956], [3.485, 9.776, 24.542], [8.959, 3.981, 22.129], [7.722, 6.646, 21.75], [0.066, 2.67, 22.914], [1.374, 0.87, 19.695], [6.103, 8.207, 23.639], [6.952, 6.046, 24.334], [3.89, 4.379, 22.311], [6.418, 4.444, 22.43], [1.529, 1.293, 15.521], [8.818, 9.58, 23.947], [1.23, 8.416, 23.184], [7.345, 5.284, 17.209], [6.117, 4.399, 18.652], [4.657, 6.072, 18.848], [7.253, 4.66, 20.524], [8.079, 7.68, 23.508], [8.04, 5.145, 12.375], [9.227, 2.728, 24.466], [3.589, 4.244, 19.263], [1.553, 2.804, 24.519], [1.654, 6.23, 24.398], [1.208, 0.813, 22.978], [0.183, 2.017, 18.511], [6.14, 5.413, 13.377], [0.122, 9.581, 15.624], [8.116, 9.207, 21.59], [10.315, 9.909, 22.385], [3.958, 7.849, 22.435], [10.333, 10.374, 20.421], [3.942, 9.731, 19.506], [6.242, 0.116, 24.725], [5.086, 2.513, 18.93], [5.932, 2.851, 20.718], [8.071, 6.004, 19.149], [0.516, 4.579, 19.46], [8.633, 7.766, 19.995], [9.233, 5.024, 14.107], [3.074, 8.105, 15.903], [7.99, 4.372, 23.832], [2.276, 9.621, 20.745], [6.521, 0.997, 22.42], [1.758, 6.318, 20.976], [10.049, 1.064, 13.56], [6.752, 2.811, 24.315], [9.382, 6.105, 23.844], [3.908, 0.999, 22.471], [4.109, 6.087, 24.356], [1.427, 8.019, 19.852], [2.783, 1.195, 24.118], [1.358, 2.511, 21.033], [9.241, 4.353, 17.195], [9.45, 8.341, 13.485], [3.072, 3.712, 16.536], [5.994, 6.764, 17.538], [6.506, 1.074, 18.731], [4.664, 6.446, 14.339], [2.07, 4.474, 12.428], [3.987, 2.344, 17.063], [0.347, 3.897, 14.385], [4.297, 10.402, 14.406], [0.005, 0.801, 15.213], [4.718, 9.758, 17.64], [3.153, 10.344, 16.229], [9.484, 8.224, 15.203], [1.584, 3.694, 17.062], [7.761, 2.299, 15.617], [8.563, 3.31, 19.58], [6.248, 6.654, 11.813], [8.223, 3.136, 14.237], [2.998, 3.704, 14.775], [5.5, 6.047, 20.643], [9.931, 3.564, 18.599], [6.755, 9.906, 17.138], [7.692, 9.266, 19.034], [8.005, 8.581, 15.843], [3.385, 6.577, 15.435]]}, "structure_after_r2SCAN": {"cell_angstrom": [10.5, 10.5, 30.0], "elements": "O O O Si O O O Si Si Si O O O O Si O O O O O O O O O O Si Si O O O Si Si O Si O O Si O O O Si Si Si O Si O O Si O O O O O O O O Si O Si O O Si Si O Si O Si Si O Si O O O Hf O O Hf O O Hf O O O Hf O O Hf Hf Hf O O Hf Hf O O O Hf Hf O O O O O O O Hf O Hf Hf Hf O O O O O O O Hf O O Hf O O Hf O Hf O O O Hf Hf O Hf O O O O O O O O Hf Hf O O O V O O O O O O O V O Y V O V O O O O O V Y O O V", "tags": "10011101101011011000001010011010111000100000101001110010001011000011011122122111111212222111221121222212211112121222111122112111111121211222212111111111111111111111111111", "positions_angstrom": [[6.864, 1.069, 15.207], [8.244, 7.063, 5.275], [1.873, 1.411, 7.095], [2.23, 4.499, 10.767], [7.42, 5.714, 14.888], [2.202, 6.031, 10.236], [1.326, 9.439, 7.364], [7.774, 6.34, 11.098], [10.288, 2.92, 9.662], [7.905, 9.722, 8.571], [9.006, 7.41, 11.074], [9.821, 8.393, 6.554], [8.849, 10.23, 11.761], [1.274, 3.479, 9.96], [4.308, 3.884, 6.484], [1.043, 0.267, 11.652], [4.597, 1.425, 12.044], [9.495, 9.501, 8.9], [7.973, 9.884, 5.36], [5.726, 4.216, 5.76], [7.394, 2.097, 5.628], [3.8, 10.243, 7.589], [2.034, 6.192, 14.374], [7.485, 3.846, 7.677], [7.495, 5.859, 9.568], [7.238, 3.66, 6.064], [0.405, 1.994, 6.844], [9.822, 2.035, 10.925], [5.882, 2.956, 10.119], [1.698, 5.361, 7.831], [4.616, 10.448, 12.784], [2.68, 9.256, 8.212], [3.73, 4.012, 10.575], [2.012, 9.526, 11.311], [5.73, 3.726, 12.697], [7.784, 0.582, 7.69], [1.443, 4.853, 6.3], [3.001, 4.612, 5.79], [10.476, 6.087, 12.777], [8.394, 4.509, 5.286], [8.338, 4.94, 8.535], [3.43, 1.327, 7.484], [1.965, 6.646, 8.77], [0.536, 7.417, 8.827], [7.26, 10.464, 11.461], [4.382, 4.26, 8.088], [9.342, 4.205, 9.555], [0.031, 8.687, 7.956], [7.431, 8.528, 7.532], [2.384, 9.619, 9.751], [3.378, 9.563, 12.15], [6.084, 9.795, 12.362], [0.649, 3.451, 6.207], [0.347, 5.81, 5.497], [7.155, 1.561, 11.745], [4.195, 2.248, 6.397], [9.213, 5.822, 5.812], [9.158, 5.789, 7.439], [5.81, 2.465, 11.694], [9.852, 1.128, 5.964], [10.354, 8.015, 18.485], [10.053, 0.799, 11.925], [8.248, 0.815, 6.136], [3.086, 7.684, 8.151], [8.273, 8.459, 6.117], [10.147, 2.132, 8.239], [10.242, 7.525, 12.135], [4.493, 3.287, 9.38], [3.798, 1.894, 8.956], [1.822, 4.615, 13.888], [1.097, 8.214, 11.61], [7.063, 9.907, 9.929], [9.378, 1.351, 22.107], [5.455, 10.188, 22.808], [3.814, 5.716, 16.612], [4.181, 3.045, 24.006], [5.654, 6.508, 22.495], [2.069, 10.116, 18.084], [10.342, 8.134, 21.06], [2.252, 4.565, 20.304], [3.509, 7.9, 18.921], [6.798, 3.492, 16.386], [9.897, 6.75, 15.413], [3.074, 8.07, 23.752], [9.283, 1.572, 16.175], [1.286, 4.721, 22.313], [5.548, 2.975, 22.465], [8.008, 1.308, 23.644], [0.617, 6.717, 22.295], [5.697, 10.006, 20.564], [3.712, 1.467, 19.305], [7.458, 0.399, 20.164], [2.834, 4.724, 23.615], [3.635, 10.025, 24.201], [9.091, 4.213, 21.764], [7.904, 6.865, 21.416], [0.216, 2.919, 22.572], [1.48, 1.105, 19.413], [6.254, 8.456, 23.297], [7.103, 6.296, 23.993], [4.041, 4.628, 21.97], [6.569, 4.694, 22.088], [1.542, 1.534, 15.482], [8.968, 9.829, 23.606], [1.38, 8.666, 22.843], [7.439, 5.462, 16.986], [6.203, 4.634, 18.402], [4.783, 6.332, 18.579], [7.422, 4.861, 20.214], [8.229, 7.93, 23.167], [8.111, 5.238, 12.312], [9.377, 2.978, 24.125], [3.679, 4.471, 18.91], [1.703, 3.054, 24.178], [1.805, 6.479, 24.056], [1.358, 1.062, 22.637], [0.357, 2.231, 18.158], [6.206, 5.534, 13.25], [0.342, 9.728, 15.533], [8.263, 9.43, 21.279], [10.466, 10.158, 22.044], [4.108, 8.098, 22.094], [10.375, 10.677, 20.08], [4.067, 9.94, 19.383], [6.392, 0.365, 24.383], [5.236, 2.698, 18.615], [6.086, 3.063, 20.391], [8.248, 6.177, 18.838], [0.583, 4.792, 19.106], [8.756, 7.972, 19.678], [9.312, 5.103, 14.1], [3.107, 8.277, 15.695], [8.14, 4.622, 23.491], [2.311, 9.87, 20.514], [6.672, 1.247, 22.079], [1.838, 6.548, 20.594], [10.094, 1.164, 13.53], [6.902, 3.06, 23.974], [9.533, 6.354, 23.503], [4.058, 1.249, 22.13], [4.259, 6.336, 24.014], [1.511, 8.311, 19.458], [2.934, 1.444, 23.776], [1.456, 2.766, 20.7], [9.309, 4.48, 16.752], [9.685, 8.457, 13.398], [3.173, 3.953, 16.418], [6.152, 7.022, 17.306], [6.636, 1.261, 18.423], [4.749, 6.663, 14.123], [2.021, 4.41, 12.335], [4.02, 2.516, 16.858], [0.439, 4.009, 14.385], [4.373, 10.509, 14.357], [0.056, 0.937, 15.181], [4.746, 9.969, 17.488], [3.144, 10.504, 16.101], [9.673, 8.376, 15.113], [1.657, 3.999, 16.864], [7.778, 2.417, 15.494], [8.688, 3.488, 19.171], [6.358, 6.804, 11.73], [8.295, 3.238, 14.13], [3.117, 3.923, 14.659], [5.678, 6.304, 20.335], [10.066, 3.754, 18.199], [6.759, 10.01, 16.87], [7.798, 9.461, 18.731], [8.172, 8.805, 15.636], [3.448, 6.767, 15.192]]}, "run_times": ["melt and quench of 2 cells with the learned potential PET-MAD, 64 runs (170 atoms): 2,615 to 6,395 s each on 4 vCPUs (AMD EPYC, Intel Xeon).", "r²SCAN relaxation, 128 runs (170 atoms): 99 to 728 s each on 16 vCPUs (AMD EPYC, Intel Xeon).", "HSE06 single point, 4 runs (170 atoms): 606 to 1,028 s each on 16 vCPUs (AMD EPYC, Intel Xeon)."]}